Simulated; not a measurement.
{"formula": "BiCd4O(BO3)3", "space_group": "Cm", "property": "second-order optical susceptibility", "method": {"name": "r²SCAN perturbation theory to third order, for the electrons at low frequency with the ions held", "program": "The DFT code, with our own scripts for the figures over directions", "known_error": "In our tests on 17 crystals with gaps over 1.5 eV in r²SCAN, a main entry was typically 15% from the one measured with infrared light and at worst 3 times it, in NaNO₂, and small entries were far rougher."}, "notes": ["The response has local fields but no excitons, and keeps r²SCAN's own gap, which is about 2.8 eV on its k-mesh, though a mesh can miss the band edges.", "d is half of χ⁽²⁾, in Voigt's notation with x along a, y along b and z normal to both. Symmetry, and Kleinman's at low frequency, gives the entries that aren't listed, and all change sign in the inverted crystal.", "A powder's d is Kurtz and Perry's root mean square over orientations, which ignores phase matching. The largest d is a size, without its sign.", "A direction in square brackets is a lattice vector's.", "Where a cation has a lone pair, as Pb, Bi and Sn can, r²SCAN can greatly overstate the polar distortion, as it did in PbTiO₃ and Sn₂P₂S₆.", "The tests that give the known error had no compound of Bi.", "The values leave out spin–orbit coupling."], "caution": "Some of these results are doubtful; see the notes after them.", "values": {"powder_d_pm_per_V": 2.69, "largest_d_with_pump_and_harmonic_polarised_alike_pm_per_V": 4.58, "light_polarised_for_that_d": "along [101]", "d_pm_per_V": {"d12": 2.72, "d11": -2.66, "d31": -2.42, "d32": 2.13, "d33": -0.17, "d13": -0.13}, "refractive_indices_for_light_polarised": {"at θ = 25° from z and φ = 180° from x": 1.973, "along b": 2.004, "at θ = 65° from z and φ = 0° from x": 2.02}, "miller_ratio_pm_per_V": 0.1}, "structure": {"cell": {"a": 8.003, "b": 15.795, "c": 3.533, "beta": 99.86}, "sites": [["Bi", "2a", 0.0052, 0, -0.0053], ["Cd", "4b", 0.1482, 0.3854, 0.3417], ["Cd", "4b", 0.272, 0.1814, 0.6478], ["B", "2a", 0.3859, 0, 0.719], ["B", "4b", 0.4583, 0.3012, 0.0948], ["O", "2a", 0.213, 0, 0.5936], ["O", "2a", 0.8183, 0, 0.4242], ["O", "4b", 0.098, 0.1464, 0.0827], ["O", "4b", 0.3008, 0.3229, 0.898], ["O", "4b", 0.4785, 0.2298, 0.3165], ["O", "4b", 0.4696, 0.0763, 0.7789]], "relaxed_in": "r²SCAN", "starting_structure": "a measured one from the Crystallography Open Database"}, "ground_state": {"method": "r²SCAN", "program": "dft", "energy_above_hull_meV_per_atom": 3, "magnetic_order": "none"}, "notes_on_the_results": {"notes": ["Miller's ratio is the powder's d over the cube of the mean linear susceptibility. The run bounds its own numerical error at 0.01 pm/V in an entry of d.", "A vibration at Γ is imaginary, at 46i cm⁻¹, so in r²SCAN the crystal would distort, unless zero-point motion or heat holds it. The values are for the structure as it stands.", "The remaining notes are on the crystal's structure and ground state.", "Without spin–orbit coupling, a wide gap in r²SCAN of an oxide of Bi is typically within about 10% of the measured edge of absorption."]}, "run_times": {"this_property": ["r²SCAN DFPT Raman tensors and χ⁽²⁾ with their ground state (18 atoms, 20 k-points, 54-point k-mesh for the density and further k-points of its own for the field's response): 2.8 min on 16 vCPUs (Intel Xeon)."]}}